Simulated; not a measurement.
{"formula": "Rb3AgF6", "space_group": "P2_1/c", "property": "effective masses", "method": {"name": "r²SCAN without spin–orbit coupling or phonons, as the bare bands' conductivity masses, averaged over each edge's carriers at 300 K", "program": "The DFT code and BoltzTraP2 26.3.1"}, "notes": ["A carrier's mass is the harmonic mean over directions.", "The distance to the next band is the least at one k-point, among the states within 0.1 eV of the edge.", "The moments are held in their order, which a real crystal may have lost at 300 K. Another order, even of nearly the same energy, can halve or double a heavy mass.", "Values are capped at 50 mₑ. A heavier mass is only rough, and the interpolation's noise can make it far too light.", "The remaining notes are on the crystal's structure and ground state.", "r²SCAN can choose the wrong magnetic order, or give one to a crystal that really has none."], "caution": "Some of these results are doubtful; see the notes after them.", "structure": {"cell": {"a": 6.416, "b": 6.67, "c": 11.158, "beta": 124.8}, "sites": [["Rb", "2a", 0, 0, 0], ["Rb", "4e", 0.2653, 0.0526, 0.7498], ["Ag", "2d", 0.5, 0, 0.5], ["F", "4e", 0.1921, 0.0383, 0.2848], ["F", "4e", 0.2806, 0.6747, 0.0427], ["F", "4e", 0.3894, 0.2426, 0.0568]], "relaxed_in": "r²SCAN", "starting_structure": "a calculated one from the Alexandria database"}, "values": {"electron_mass_mₑ": "over 50", "electron_masses_by_direction_mₑ": {"along b": "over 50", "at 16° from the normal to the bc plane": "over 50", "at 16° from c": "over 50"}, "electron_density_of_states_mass_mₑ": 31, "effective_density_of_conduction_states_at_300_K_per_cm3": 4.4e+21, "distance_to_the_next_conduction_band_of_its_spin_eV": 0.0, "hole_mass_mₑ": "over 50", "hole_masses_by_direction_mₑ": {"along b": "over 50", "at 8° from the normal to the ab plane": "over 50", "at 8° from a": "over 50"}, "hole_density_of_states_mass_mₑ": 36, "effective_density_of_valence_states_at_300_K_per_cm3": 5.5e+21, "distance_to_the_next_valence_band_of_its_spin_eV": 0.0}, "ground_state": {"method": "r²SCAN", "program": "dft", "energy_above_hull_meV_per_atom": 0, "magnetic_order": "antiferromagnetic"}, "notes_on_the_results": {"notes": ["Electrons: 150 mₑ along b, 1200 at 16° from the normal to the bc plane and 6600 at 16° from c, with a harmonic mean of 390. Their density-of-states mass, with all bands and valleys, is 31.1 mₑ. Two bands of one spin meet at the edge, to within 5 meV.", "Holes: 630 mₑ along b, 740 at 8° from the normal to the ab plane and 1400 at 8° from a, with a harmonic mean of 820. Their density-of-states mass, with all bands and valleys, is 36.3 mₑ. Two bands of one spin meet at the edge, to within 5 meV.", "The gap of these bands, 1.54 eV, is well under HSE06's, 3.08, so their edges may be other states than the real ones, or have other shapes.", "The magnetic cell is twice as large as the crystal's primitive cell. That folds the bands, so the next band can be the same one, brought from another wavevector.", "The interpolation failed our checks on a uniform k-mesh of 72 points, so these masses are from one of 210, with any finer points near the band edges.", "The remaining notes are on the crystal's structure and ground state.", "Without a U, the gap in r²SCAN of a compound with moments on an open d shell can be several times too narrow."], "on_the_method": {"known_error": "We have no test on magnets or on bands as narrow as its electrons' and holes', whose masses depend strongly on the functional, and whose real carriers often hop as small polarons."}}, "run_times": {"this_property": ["r²SCAN single point with band energies, 14 runs (40 atoms, 48 k-points, spin-polarised): from 37 s (bands at 1 k-point) to 7.2 min (bands at 160 k-points) on 16 vCPUs, summing to 48 min.", "BoltzTraP2, band interpolation and Boltzmann transport, 2 runs (40 atoms, 16 bands): 3 s (26 irreducible k-points) and 6 s (64 irreducible k-points) on 4 vCPUs.", "Together these used 13 vCPU-hours."]}}